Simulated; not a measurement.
{"formula": "Sc3NiGa2Al3", "space_group": "P-62m", "property": "relaxed structure and formation energy", "method": {"name": "r²SCAN", "program": "dft", "known_error": "On alloys and other crystals with few anions or none in our tests, it missed measured formation enthalpies by 0.05 eV per atom and volumes by 1.5% on average. Its competing phases and elements may have used any of our builds. Put on one zero, their energies agreed within 0.13 meV per atom in nine of ten, but about one magnetic run in fifty ended in another state."}, "notes": ["A learned potential took the relaxation's first steps, and DFT finished it. No distortion of lower symmetry was looked for, except any that an order of spins or orbitals brings, so the crystal may be unstable against one.", "The hull is built from a list of measured and predicted phases of these elements, in the same method. Most of those were relaxed by a learned potential and then loosely by DFT, which in a few left the potential's cell as it was.", "In our tests the cohesive energies of 22 transition metals missed by 0.4 eV per atom on average, and a compound carries its elements' errors in proportion.", "The states at the Fermi level are averaged over about 0.1 eV.", "Our list of phases has no other structure of this formula, so none was compared."], "structure": {"cell": {"a": 6.624, "c": 4.025}, "sites": [["Sc", "3f", 0.411, 0, 0], ["Ni", "1a", 0, 0, 0], ["Ga", "2d", "1/3", "2/3", 0.5], ["Al", "3g", 0.7652, 0, 0.5]], "relaxed_in": "r²SCAN", "before_relaxation": {"source": "a guess, made by putting other elements into another crystal's structure, and relaxing or resizing it with learned potentials", "space_group": "P-62m", "cell": {"a": 6.63, "c": 4.015}, "sites": [["Sc", "3f", 0.4114, 0, 0], ["Ni", "1a", 0, 0, 0], ["Ga", "2d", "1/3", "2/3", 0.5], ["Al", "3g", 0.7653, 0, 0.5]]}}, "values": {"formation_energy_eV_per_atom": -0.739, "energy_above_hull_meV_per_atom": 0, "cohesive_energy_eV_per_atom": 4.43, "band_gap_eV": 0.0, "states_at_fermi_level_per_eV_per_atom": 0.29, "unenhanced_sommerfeld_coefficient_mJ_per_K2_per_mol_of_atoms": 0.67, "density_g_per_cm3": 4.49, "volume_Å3_per_atom": 17.0, "magnetic_order": "none", "dimensions_of_bonding": 3, "is_polar": false, "nearest_neighbours_Å": {"Ni–Al": 2.54, "Ga–Al": 2.6, "Sc–Ni": 2.72}, "neighbours": {"Sc": "1 Ni at 2.72 Å, 4 Ga at 2.84 Å, 6 Al (2 at 3.09 and 4 at 3.11 Å) and 4 Sc at 3.47 Å", "Ni": "6 Al at 2.54 Å and 3 Sc at 2.72 Å", "Ga": "3 Al at 2.60 Å and 6 Sc at 2.84 Å", "Al": "2 Ni at 2.54 Å, 2 Ga at 2.60 Å, 2 Al at 2.69 Å and 6 Sc (2 at 3.09 and 4 at 3.11 Å)"}, "shortest_distances_of_other_pairs_Å": {"Ga–Ga": 3.82}, "lowest_mixture_of_other_formulas": [{"formula": "Sc2Ga2Al", "space_group": "P4/mbm", "share_of_atoms": 0.556, "formation_energy_eV_per_atom": -0.663, "structure_is_from": "Alexandria"}, {"formula": "ScNiAl2", "space_group": "Cmcm", "share_of_atoms": 0.444, "formation_energy_eV_per_atom": -0.686, "structure_is_from": "the Materials Project"}], "energy_above_that_mixture_meV_per_atom": -65}, "notes_on_the_results": {"notes": ["The formation energy is relative to hcp Sc (ferromagnetic in r²SCAN, unlike the real metal; the moments lower that metal by about 40 meV per Sc atom), ferromagnetic fcc Ni, α-Ga and fcc Al.", "The relaxed crystal is itself among the listed phases, one built by analogy with a form of Sc₃NiAl₃Si₂.", "No lower state came from starting with parallel spins.", "Its electrons could fill whole bands, but these overlap the next by at least 0.70 eV."]}, "run_times": {"relaxation_and_ground_state": ["The learned potential PET-OMat, first guess at the structure, which DFT may not use (9 atoms): 8 s on 4 vCPUs (AMD EPYC).", "r²SCAN single point, 5 runs (9 atoms): from 9 s (243 k-points, light settings) to 18 s (243 k-points, spin-polarised, light settings) on 4 vCPUs (AMD EPYC), summing to 75 s.", "r²SCAN relaxation (9 atoms, 324 k-points, 5 steps): 19 s on 4 vCPUs (AMD EPYC).", "r²SCAN relaxation (9 atoms, 768 k-points, 4 steps): 9 s on 16 vCPUs (AMD EPYC).", "r²SCAN single point with band energies (9 atoms, 360 k-points, bands at 134 k-points): 22 s on 4 vCPUs (AMD EPYC).", "Together these used 11 vCPU-minutes."]}}